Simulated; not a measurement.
{"formula": "Sr2Ti6O13", "space_group": "C2/m", "property": "magnetic ordering temperature, exchange couplings and magnons", "method": {"name": "r²SCAN linear response, with a classical Monte Carlo", "program": "The DFT code and UppASD 6.0.2"}, "notes": ["These values belong to the calculated collinear order, which may well not be the real one, and another order would have others.", "The spins are turned slightly, with all the electrons free to relax, and the energy is mapped on E = −Σ J e·e over pairs of unit vectors, so a positive J favours parallel spins.", "The response leaves out the U with which the crystal was relaxed.", "The model leaves out anisotropy, which can hold a collinear order against a small gain.", "The Curie–Weiss temperature is much rougher than an ordering temperature, and can have the wrong sign where couplings compete.", "A coupling's neighbours are the number of such pairs that an atom of its first site has, on average.", "With the same couplings, quantum spins S would have mean-field and Curie–Weiss temperatures (S + 1)/S times as large as these classical ones.", "An element's sites are numbered as they come in the structure.", "The remaining notes are on the crystal's structure and ground state.", "r²SCAN+U can choose the wrong magnetic order, or give one to a crystal that really has none.", "A U can give moments to a compound with one d electron that really has none, as it does the metal SrVO₃, and VO₂, whose ions really pair."], "caution": "Some of these results are doubtful; see the notes after them.", "values": {"neel_temperature_K": null, "mean_field_temperature_K": 176, "curie_weiss_temperature_K": -69, "model_keeps_the_order": false, "magnon_bandwidth_meV": null, "mean_spins_with_what_they_induce_μB": {"Ti3": 0.52}, "chief_couplings": [{"pair": "Ti3–Ti3", "distance_Å": 3.89, "neighbours": 2, "spins": "opposed", "J_meV": -17.3}, {"pair": "Ti3–Ti3", "distance_Å": 4.53, "neighbours": 2, "spins": "half opposed", "J_meV": 1.2}, {"pair": "Ti3–Ti3", "distance_Å": 5.39, "neighbours": 2, "spins": "half opposed", "J_meV": 0.11}, {"pair": "Ti3–Ti3", "distance_Å": 7.79, "neighbours": 2, "spins": "parallel", "J_meV": 4.8}, {"pair": "Ti3–Ti3", "distance_Å": 8.07, "neighbours": 1, "spins": "parallel", "J_meV": 3.6}, {"pair": "Ti3–Ti3", "distance_Å": 8.96, "neighbours": 2, "spins": "opposed", "J_meV": 1.4}, {"pair": "Ti3–Ti3", "distance_Å": 11.68, "neighbours": 2, "spins": "opposed", "J_meV": -0.9}]}, "structure": {"cell": {"a": 14.824, "b": 3.894, "c": 9.111, "beta": 98.34}, "sites": [["Sr", "4i", 0.4514, 0, 0.2213], ["Ti", "4i", 0.1209, 0, 0.0982], ["Ti", "4i", 0.1644, 0, 0.4435], ["Ti", "4i", 0.2446, 0, 0.7745], ["O", "2a", 0, 0, 0], ["O", "4i", 0.0647, 0, 0.2996], ["O", "4i", 0.1249, 0, 0.6205], ["O", "4i", 0.1656, 0, 0.9153], ["O", "4i", 0.2362, 0, 0.2494], ["O", "4i", 0.3006, 0, 0.5692], ["O", "4i", 0.376, 0, 0.8862]], "relaxed_in": "r²SCAN+U (U = 1.4 eV on Ti)", "starting_structure": "a measured one from the Crystallography Open Database"}, "ground_state": {"method": "r²SCAN+U", "program": "dft", "energy_above_hull_meV_per_atom": 14, "magnetic_order": "antiferromagnetic"}, "notes_on_the_results": {"notes": ["In this calculation it is an insulator, with a gap of 0.27 eV. That is judged on a k-mesh, between whose points so narrow a gap may close.", "All of one atom's couplings add up to: Ti3 +45.4 meV. In such a sum each counts as positive where it favours this order. The model fades them out between 7 and 14 Å, and each sum is of the faded ones, though the chief couplings are given whole. In the model, parallel spins lie 32 meV per spin above this order, with the structure held.", "Cooling periodic samples in UppASD finds nothing that counts as another order, but minimising the model's energy in our own scripts finds a coplanar state, such as a spiral, 0.04 meV per spin below this order. That gain is 0.2% of that state's energy. In that state the Ti3–Ti3 pairs at 4.53 Å that are opposed in this order have a mean cosine of +0.02, and the Ti3–Ti3 pairs at 4.53 Å that are parallel in this order have a mean cosine of +0.02.", "In a classical Monte Carlo (UppASD) a sample that wasn't shaped for the lower state orders at 6.2 K, against 176 K in mean field. Since that state isn't the collinear order that was calculated, only the mean-field figure, which is nearly the same for both, is given as a value. In two directions or three the order has next to no stiffness against a slow twist, since its couplings are weak there, or cancel. The Monte Carlo's figure then rests on what little holds the order together, and on the shape of the sample that was simulated, so it isn't given as a value. Whether and where the real crystal orders would also depend on quantum fluctuations and on the anisotropy, which is left out.", "The response is on a k-mesh of 64 points, with a smearing of 0.05 eV."]}, "run_times": {"this_property": ["r²SCAN single point (42 atoms, 36 k-points, spin-polarised, light settings): 17 s on 16 vCPUs (AMD EPYC).", "r²SCAN single point with exchange couplings (42 atoms, 64 k-points, spin-polarised): 4.2 min on 16 vCPUs (Intel Xeon).", "UppASD, classical Heisenberg Monte Carlo temperature scan with the model's ground state and spin waves (4 spins and 156 couplings per cell, supercells of some thousands of spins): 5.4 min on 2 vCPUs (AMD EPYC).", "Together these used 82 vCPU-minutes."]}}